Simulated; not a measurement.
{"formula": "BaPtBi", "space_group": "P6_3/mmc", "property": "relaxed structure and formation energy", "method": {"name": "r²SCAN+rVV10", "program": "dft"}, "notes": ["A learned potential took the relaxation's first steps, and DFT finished it. No distortion of lower symmetry was looked for, except any that an order of spins or orbitals brings, so the crystal may be unstable against one.", "The values with spin–orbit coupling rest on a further run, with no atom moved and the spins started along c. All the others leave it out. In our tests on four compounds of Pb, formation energies lay 0.12 eV per atom below measured enthalpies on average without the coupling, and 0.03 below with it.", "The hull is built from a list of measured and predicted phases of these elements, in the same method. Most of those were relaxed by a learned potential and then loosely by DFT, which in a few left the potential's cell as it was.", "In our tests the cohesive energies of 22 transition metals missed by 0.4 eV per atom on average, and a compound carries its elements' errors in proportion.", "Without spin–orbit coupling, which lowers free atoms of Tl, Pb, Bi and Po, the cohesive energy is too high.", "The states at the Fermi level are averaged over about 0.1 eV.", "The formation energy is relative to bcc Ba, fcc Pt and rhombohedral Bi."], "caution": "Some of these results are doubtful; see the notes after them.", "structure": {"cell": {"a": 4.698, "c": 9.689}, "sites": [["Ba", "2a", 0, 0, 0], ["Pt", "2c", "1/3", "2/3", 0.25], ["Bi", "2d", "1/3", "2/3", 0.75]], "relaxed_in": "r²SCAN+rVV10", "before_relaxation": {"source": "a calculated one from the Alexandria database", "space_group": "P6_3/mmc", "cell": {"a": 4.759, "c": 9.924}, "sites": [["Ba", "2a", 0, 0, 0], ["Pt", "2c", "1/3", "2/3", 0.25], ["Bi", "2d", "1/3", "2/3", 0.75]]}}, "values": {"formation_energy_eV_per_atom": -0.852, "energy_above_hull_meV_per_atom": 22, "cohesive_energy_eV_per_atom": 4.48, "band_gap_eV": 0.0, "states_at_fermi_level_per_eV_per_atom": 0.83, "unenhanced_sommerfeld_coefficient_mJ_per_K2_per_mol_of_atoms": 1.96, "density_g_per_cm3": 9.71, "volume_Å3_per_atom": 30.86, "magnetic_order": "ferromagnetic", "kind_of_order_is_decided_in_this_method": false, "net_moment_μB_per_formula_unit": 0.26, "formation_energy_with_spin_orbit_eV_per_atom": -0.799, "band_gap_with_spin_orbit_eV": 0.0, "dimensions_of_bonding": 3, "is_polar": false, "nearest_neighbours_Å": {"Pt–Bi": 2.71, "Ba–Pt": 3.64}, "neighbours": {"Ba": "6 Pt at 3.64 Å and 6 Bi at 3.64 Å", "Pt": "3 Bi at 2.71 Å and 6 Ba at 3.64 Å", "Bi": "3 Pt at 2.71 Å and 6 Ba at 3.64 Å"}, "lowest_mixture_of_other_formulas": [{"formula": "BaPt2Bi2", "space_group": "P2_1/m", "share_of_atoms": 0.5, "formation_energy_eV_per_atom": -0.691, "structure_is_by_analogy": true}, {"formula": "Ba5Bi4", "space_group": "Cmce", "share_of_atoms": 0.3, "formation_energy_eV_per_atom": -1.187, "structure_is_by_analogy": true}, {"formula": "BaPt2", "space_group": "Fd-3m", "share_of_atoms": 0.2, "formation_energy_eV_per_atom": -0.863, "structure_is_from": "the Materials Project"}], "energy_above_that_mixture_meV_per_atom": 22}, "notes_on_the_results": {"notes": ["Another structure of this formula, one built by analogy with a form of BaPtSb, in space group P-6m2, lies 12 meV per atom below the crystal. That structure has a formation energy of −0.864 eV per atom and 30.6 Å³ per atom, and is listed with 3 atoms in its primitive cell. On its own mesh of k-points, that structure's gap is zero in r²SCAN+rVV10.", "The magnetic order is undecided, since the lowest states are too close to rank with confidence. DFT often gives a metal weak moments that the real one lacks, so this one's may not be real.", "Its states at the Fermi level have no value with spin–orbit coupling, since the ground state and the further runs with it and without it don't all have the same net moment, which may or may not be the coupling's doing."], "on_the_method": {"known_error": "On compounds with a large volume per atom in our tests, it missed measured formation enthalpies by 0.06 eV per atom and volumes by 1.7% on average. Its competing phases and elements may have used any of our builds. Put on one zero, their energies agreed within 0.13 meV per atom in nine of ten, but about one magnetic run in fifty ended in another state."}}, "run_times": {"relaxation_and_ground_state": ["The learned potential PET-MAD, first guess at the structure, which DFT may not use (6 atoms): 13 s on 4 vCPUs (AMD EPYC).", "r²SCAN+rVV10 single point, 9 runs (6 atoms): from 12 s (605 k-points) to 41 s (605 k-points, spin-polarised) on 4 vCPUs (Intel Xeon), summing to 3.7 min.", "r²SCAN+rVV10 single point, 3 runs (12 atoms, spin-polarised, light settings): from 7 s (162 k-points) to 10 s (200 k-points) on 16 vCPUs (AMD EPYC), summing to 27 s.", "r²SCAN+rVV10 relaxation (6 atoms, 256 k-points, 5 steps): 18 s on 4 vCPUs (Intel Xeon).", "r²SCAN+rVV10 relaxation (6 atoms, 605 k-points, 4 steps): 5 s on 16 vCPUs (AMD EPYC).", "r²SCAN+rVV10 single point with band energies (6 atoms, 605 k-points, bands at 114 k-points, spin-polarised): 11 s on 16 vCPUs (AMD EPYC).", "r²SCAN+rVV10 single point with density of states (6 atoms, 108 k-points, 864-point k-mesh for the density of states, spin-polarised): 22 s on 16 vCPUs (Intel Xeon).", "r²SCAN+rVV10+SOC single point with density of states (6 atoms, 108 k-points, 864-point k-mesh for the density of states): 44 s on 16 vCPUs (Intel Xeon).", "Together these used 46 vCPU-minutes."]}}